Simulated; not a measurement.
{"formula": "CeCl2F4", "space_group": "P2/m", "property": "magnetic ordering temperature, exchange couplings and magnons", "method": {"name": "r²SCAN linear response, with a classical Monte Carlo", "program": "The DFT code and UppASD 6.0.2", "known_error": "Our tests had too few crystals with such spins to give its error, but a weak ferromagnet's temperature can be over ten times too high."}, "notes": ["These values belong to the calculated collinear order, which may well not be the real one, and another order would have others.", "The spins are turned slightly, with all the electrons free to relax, and the energy is mapped on E = −Σ J e·e over pairs of unit vectors, so a positive J favours parallel spins.", "The response is on a k-mesh of 845 points, with 82 empty bands and a smearing of 0.1 eV.", "The Curie–Weiss temperature is much rougher than an ordering temperature, and can have the wrong sign where couplings compete.", "The remaining notes are on the crystal's structure and ground state.", "r²SCAN leaves the 4f electron of trivalent Ce at the Fermi level, which can make an insulator a metal. A partly filled 4f shell has several states in r²SCAN, and a calculation can end in one that is up to 0.1 eV per atom above the lowest.", "Without a U, r²SCAN+rVV10 can turn an insulating oxide or halide with moments into a metal.", "r²SCAN+rVV10 can give a metal moments that are too large, or that the real one lacks, and can choose the wrong order."], "caution": "Some of these results are doubtful; see the notes after them.", "values": {"curie_temperature_K": null}, "structure": {"cell": {"a": 3.853, "b": 3.808, "c": 9.533, "beta": 98.68}, "sites": [["Ce", "1a", 0, 0, 0], ["Cl", "2m", 0.1359, 0, 0.5973], ["F", "2m", 0.4531, 0, 0.8701], ["F", "2n", 0.0474, 0.5, 0.1304]], "relaxed_in": "r²SCAN+rVV10", "starting_structure": "a calculated one from the Alexandria database"}, "ground_state": {"method": "r²SCAN+rVV10", "program": "dft", "energy_above_hull_meV_per_atom": 75, "magnetic_order": "ferrimagnetic", "kind_of_order_is_decided_in_this_method": false}, "notes_on_the_results": {"notes": ["Because of the f moments of Ce, none of the figures below is given as a value.", "No d or f shell in it has a moment of over 0.25 μB, so the model takes the atoms with the largest moments for its spins. Such moments needn't act as rigid spins, so its temperatures may be far off.", "An oxide or a halide without a gap is often a false metal, whose couplings can be far from the real crystal's.", "In this calculation it is a metal. Its spins are Ce 0.08 μB, within atomic spheres. Spin–orbit coupling is left out, and the functional describes the f moments of Ce badly, so what follows may be far from the truth.", "The chief couplings in meV, each with the first atom's number of such neighbours: Ce–Ce +0.12 (2 at 3.81 Å), +1.92 (2 at 3.85 Å), −0.04 (4 at 5.42 Å).", "All of one atom's couplings add up to: Ce +3.91 meV. The model fades them out between 7 and 14 Å, and each sum is of the faded ones, though the chief couplings are given whole.", "In the model this order is stable against every small turn, so no spiral, canting or other order lies lower.", "In a classical Monte Carlo (UppASD) it orders at 2.9 K, against 15 K in mean field. In one direction its order has next to no stiffness, since its layers or chains are hardly coupled or since couplings cancel, and a lone layer or chain of such spins never quite orders. So the Monte Carlo's figure is only an estimate: the temperature at which the order spreads across the finite sample that was simulated, or across one of its layers. Whether and where the real crystal orders would depend on its anisotropy and on quantum fluctuations, which are left out. The Curie–Weiss temperature is +15 K.", "Magnons, by UppASD's linear spin-wave theory without anisotropy: their band is 196 meV wide, and the stiffness D of ħω = Dq² is 241 meV Å², the geometric mean of three principal values that run from 26 to 3300. That is an exchange stiffness A of 0.01 pJ/m. The stiffness is for the crystal's own net moment, which is 0.19 times the sum of the model's spins. With the two so far apart, neither stiffness is given as a value. The higher magnons would be broadened by the electrons' spin flips. The model holds these small moments at a fixed size, so its magnons may be far off.", "The remaining notes are on the crystal's structure and ground state.", "The crystal's relaxation began in space group P-1 with 7 atoms in the primitive cell, and ended within 0.03 Å of the higher symmetry of space group P2/m.", "The magnetic order is undecided, since the lowest states are too close to rank with confidence."]}, "run_times": {"this_property": ["r²SCAN single point (7 atoms, 112 k-points, spin-polarised, light settings): 20 s on 4 vCPUs (Intel Xeon).", "r²SCAN single point with exchange couplings (7 atoms, 845 k-points, spin-polarised): 21 min on 16 vCPUs (Intel Xeon).", "UppASD, classical Heisenberg Monte Carlo temperature scan with the model's ground state and spin waves (1 spin and 46 couplings per cell, supercells of some thousands of spins): 16 s on 16 vCPUs (Intel Xeon).", "Together these used 5.7 vCPU-hours."]}}